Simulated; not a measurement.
{"formula": "C14H11N3O2S", "space_group": "P-1", "property": "effective masses", "method": {"name": "r²SCAN+rVV10 without spin–orbit coupling or phonons, as the bare bands' conductivity masses, averaged over each edge's carriers at 300 K", "program": "The DFT code and BoltzTraP2 26.3.1"}, "notes": ["A carrier's mass is the harmonic mean over directions.", "The distance to the next band is the least at one k-point, among the states within 0.1 eV of the edge.", "A density-of-states mass gives the effective density of states at 300 K, and can lie under the conductivity mass where a band isn't parabolic.", "Values are capped at 50 mₑ. A heavier mass is only rough, and the interpolation's noise can make it far too light.", "Coordinates of k are in the reciprocal axes of the conventional cell.", "The remaining notes are on the crystal's structure and ground state.", "In a crystal of molecules, the gap in r²SCAN+rVV10 was typically 35 to 45% narrower than by G₀W₀ in our tests."], "caution": "The crystal's structure or ground state is in some doubt; see the notes after the results.", "structure": {"cell": {"a": 3.914, "b": 8.006, "c": 20.22, "alpha": 90.14, "beta": 92.28, "gamma": 100.21}, "sites": [["C", "2i", 0.0284, 0.1156, 0.1607], ["C", "2i", 0.0719, 0.9923, 0.787], ["C", "2i", 0.1179, 0.9263, 0.9023], ["C", "2i", 0.1959, 0.3258, 0.0521], ["C", "2i", 0.2168, 0.2715, 0.4557], ["C", "2i", 0.2942, 0.4065, 0.4123], ["C", "2i", 0.2932, 0.1174, 0.4356], ["C", "2i", 0.3159, 0.1373, 0.7982], ["C", "2i", 0.3659, 0.0738, 0.9127], ["C", "2i", 0.3962, 0.3914, 0.7358], ["C", "2i", 0.4452, 0.3887, 0.3515], ["C", "2i", 0.443, 0.0994, 0.3746], ["C", "2i", 0.477, 0.7662, 0.6686], ["C", "2i", 0.4682, 0.1796, 0.8605], ["H", "2i", 0.0403, 0.0361, 0.2625], ["H", "2i", 0.097, 0.2894, 0.502], ["H", "2i", 0.0934, 0.4113, 0.0854], ["H", "2i", 0.2229, 0.2282, 0.1701], ["H", "2i", 0.2236, 0.3813, 0.003], ["H", "2i", 0.2364, 0.0072, 0.467], ["H", "2i", 0.3289, 0.7101, 0.1328], ["H", "2i", 0.3615, 0.7812, 0.7153], ["H", "2i", 0.4492, 0.3055, 0.0718], ["H", "2i", 0.4845, 0.1019, 0.9617], ["H", "2i", 0.4951, -0.0243, 0.3607], ["O", "2i", 0.0385, 0.8303, 0.957], ["O", "2i", 0.4289, 0.2299, 0.7419], ["N", "2i", 0.237, 0.5711, 0.4182], ["N", "2i", 0.3404, 0.6554, 0.3673], ["N", "2i", 0.4751, 0.5482, 0.3241], ["S", "2i", 0.2289, 0.5073, 0.7885]], "relaxed_in": "r²SCAN+rVV10", "starting_structure": "a measured one from the Crystallography Open Database"}, "values": {"electron_mass_mₑ": 5.9, "electron_masses_by_direction_mₑ": {"along a": 2.0, "at 3° from the normal to the ac plane": "over 50", "at 3° from the normal to the ab plane": "over 50"}, "electron_density_of_states_mass_mₑ": 6.5, "effective_density_of_conduction_states_at_300_K_per_cm3": 4.2e+20, "conduction_bottom_at": "zone-boundary point k = (0, 0.5, −0.5)", "distance_to_the_next_conduction_band_eV": 0.03, "hole_mass_mₑ": 5.6, "hole_masses_by_direction_mₑ": {"along a": 2.0, "normal to the ac plane": 22, "normal to the ab plane": "over 50"}, "hole_density_of_states_mass_mₑ": 4.4, "effective_density_of_valence_states_at_300_K_per_cm3": 2.3e+20, "valence_top_at": "zone-boundary point k = (0, 0, 0.5)", "distance_to_the_next_valence_band_eV": 0.09}, "ground_state": {"method": "r²SCAN+rVV10", "program": "dft", "energy_above_hull_meV_per_atom": 314, "magnetic_order": "none"}, "notes_on_the_results": {"notes": ["The conduction band comes within 0.02 eV of its bottom at the zone-boundary point k = (0, 0, 0.5) too.", "Electrons, whose edge lies at the zone-boundary point k = (0, 0.5, −0.5): 2.01 mₑ along a, 150 at 3° from the normal to the ac plane and 200 at 3° from the normal to the ab plane, with a harmonic mean of 5.89. Their band comes within 0.02 eV of that edge at the zone-boundary point k = (0, 0, 0.5), where the gap counts as direct. Their density-of-states mass, with all bands and valleys, is 6.54 mₑ. At the edge's own wavevector, the next band lies 0.04 eV higher. Among the states within 0.1 eV of the edge, that vertical distance falls to about 0.03 eV.", "Holes, whose edge lies at the zone-boundary point k = (0, 0, 0.5): 2.03 mₑ along a, 21.7 normal to the ac plane and 2400 normal to the ab plane, with a harmonic mean of 5.56. Their density-of-states mass, with all bands and valleys, is 4.37 mₑ. At the edge's own wavevector, the next band lies 0.10 eV lower. Among the states within 0.1 eV of the edge, that vertical distance falls to about 0.09 eV.", "The remaining notes are on the crystal's structure and ground state.", "Its volume ends 8% smaller and its cell's a ends 7% shorter than in the measured structure from which it began. The calculation leaves out thermal and zero-point expansion."], "on_the_method": {"known_error": "We have no test on crystals of molecules or on bands as narrow as its electrons' and holes', whose masses depend strongly on the functional, and whose real carriers often hop as small polarons."}}, "run_times": {"this_property": ["r²SCAN+rVV10 single point with band energies, 4 runs (62 atoms, 18 k-points): from 32 s (bands at 50 k-points) to 87 s (bands at 320 k-points) on 16 vCPUs (Intel Xeon), summing to 4.0 min.", "BoltzTraP2, band interpolation and Boltzmann transport (62 atoms, 4 bands, 151 irreducible k-points): 3 s on 4 vCPUs (AMD EPYC).", "Together these used 64 vCPU-minutes."]}}